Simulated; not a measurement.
{"formula": "La3AgGeS7", "space_group": "P6_3", "property": "surface energy and band edges", "of": {"face": "(1 1 -2 1)", "terminations": ["S, with S at 0.33 Å, S at 0.94 Å, S at 1.07 Å, Ag at 1.28 Å, La at 1.52 Å, S at 1.63 Å, La2Ge (out of La2GeS) at 1.83 Å and S at 2.29 Å beneath it as cut", "S (out of La2GeS), with S at 1.03 Å, S at 1.70 Å and GeS at 2.06 Å beneath it as cut"]}, "method": {"name": "r²SCAN on a slab", "program": "dft"}, "notes": ["The cut isn't flat, but goes round some atoms.", "The cut breaks 14.6 La–S (2.93 to 3.15 Å) bonds per nm², besides 1.4 Ag–La (3.33 Å) and 0.7 Ag–Ag (2.94 Å) contacts, for the two new faces together.", "The slab's two sides differ, so its energy and stress are their means, and any pair of numbers is in the order of the terminations.", "The slab is bare and stoichiometric. A learned potential (PET-OMat) chose its cut.", "The remaining notes are on the crystal's structure and ground state.", "r²SCAN puts Cu's and Ag's filled d levels too high, so such a compound's gap is typically 0.6 to 1.1 eV too narrow, and can close."], "caution": "Some of these results are doubtful; see the notes after them.", "structure": {"cell": {"a": 10.502, "c": 5.877}, "sites": [["Ag", "2a", 0, 0, 0], ["La", "6c", 0.1238, 0.359, 0.0424], ["Ge", "2b", "1/3", "2/3", 0.6284], ["S", "2b", "1/3", "2/3", 0.2566], ["S", "6c", 0.0908, 0.2646, 0.5275], ["S", "6c", 0.1114, 0.5892, 0.7787]], "relaxed_in": "r²SCAN", "starting_structure": "a calculated one from the Materials Project", "slab": {"atoms": 120, "thickness_A": 19.6, "surface_cell": {"a": 12.03, "b": 12.03, "gamma": 98.2}}}, "values": {"mean_surface_energy_J_per_m2": null, "ionisation_energy_eV": null, "electron_affinity_eV": null}, "ground_state": {"method": "r²SCAN", "program": "dft", "energy_above_hull_meV_per_atom": 0, "magnetic_order": "none"}, "notes_on_the_results": {"notes": ["As cut, the slab has an electric field inside, from a polar cut or from charge that passes between its sides, and it wasn't relaxed. Another termination of this face needn't have one. Such a field tilts a slab's levels, and makes its energy depend on its thickness. So its figures are unreliable, and none is given as a value."], "on_the_method": {"known_error": "None applies, since it gives no value."}}, "run_times": {"this_property": ["The learned potential PET-OMat, first guess at the structure, which DFT may not use (24 atoms): 10 s on 4 vCPUs (AMD EPYC).", "The learned potential PET-OMat, screening and relaxations of candidate slabs, 5 runs (at most 128 atoms): from 64 s (1 face) to 5.6 min (13 faces) on 16 vCPUs, summing to 12 min.", "r²SCAN relaxation in a fixed cell, 8 runs (cell with vacuum): from 46 s (48 atoms, 3 k-points, 8 steps) to 82 s (72 atoms, 6 k-points, 5 steps) on 16 vCPUs (AMD EPYC), summing to 8.0 min.", "r²SCAN single point, 25 runs: from 21 s (48 atoms, 3 k-points, cell with vacuum) to 16 min (120 atoms, 25 k-points, cell with vacuum) on 16 vCPUs (AMD EPYC), summing to 55 min.", "r²SCAN single point, 5 runs (24 atoms): from 25 s (20 k-points) to 52 s (40 k-points) on 4 vCPUs (AMD EPYC), summing to 3.2 min.", "r²SCAN single point (120 atoms, 30 k-points, cell with vacuum): 7.7 min on 32 vCPUs (AMD EPYC).", "r²SCAN single point with band energies, 4 runs (72 atoms, 8 k-points, cell with vacuum): from 2.3 min to 2.8 min (both of those: bands at 13 k-points) on 16 vCPUs (AMD EPYC), summing to 10 min.", "r²SCAN single point with band energies, 2 runs (24 atoms, bands at 1 k-point): 22 s (16 k-points) and 36 s (36 k-points) on 4 vCPUs (AMD EPYC).", "HSE06 single point with band energies (24 atoms, 36 k-points, bands at 4 k-points): 54 s on 32 vCPUs (AMD EPYC).", "HSE06 single point, 4 runs (48 atoms, cell with vacuum): from 17 min (3 k-points) to 50 min (6 k-points) on 16 vCPUs (AMD EPYC), summing to 2.2 h.", "Together these used 63 vCPU-hours.", "These runs were for 10 cuts of its faces together."]}}